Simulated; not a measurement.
{"step": "H2* + F* → HF* + H*", "covered_by": "F*, 12 in the cell, or 10.7 a nm²", "face": "Mo(110)", "about": "Part of a network of reactions for the thermal atomic layer deposition of Mo on itself. The slab was cut from the crystal at rev-vdW-DF2's lattice (a = 3.149 Å), and is 6.7 Å thick, with its lowest 50% of atoms held. In rev-vdW-DF2's tests of this slab with Cl, CO and an adatom, a finer k-mesh than the energies' moved an energy of adsorption by up to 0.03 eV (1.5%), a wider cell (where the site was the same) by 0.02 eV (0.8%), and more held layers by 0.02 eV (0.9%), where the percentages are of those energies' mean size. ", "method": "Plane-wave PAW DFT in our DFT code. rev-vdW-DF2 made the structures and vibrations, from starts that learned potentials proposed, and r²SCAN+rVV10, optB88-vdW and RPBE are single points on those structures. optB88-vdW is close kin to rev-vdW-DF2, so their agreement shows little. RPBE has no dispersion, so it binds large fragments too weakly, to the slab and to each other. A star marks what is adsorbed. Energies are electronic, with no zero-point energy unless they say so. PET-MAD ran with D3 dispersion. The slab is Mo64, with its lowest 32 atoms held, in a cell of 1.12 nm² by 22.5 Å, with a dipole correction. Its k-mesh is 2×2 shifted for structures and 3×3 for energies, which are extrapolated from a Gaussian smearing of 0.2 eV. Each energy had a search for lower electronic states. rev-vdW-DF2's also tested for a magnet, and the other methods have spin only where it found one. In a bond or a structure the slab's atoms are marked (s) and the layer's (l), and z is from the slab's highest atom under the layer alone. Atoms count as bonded within 1.22 times the sum of their covalent radii plus 0.1 Å, and hollows of different stacking aren't told apart. Wavenumbers are with the slab held still, so by the reduced mass the stretch of a bond to one of its atoms is too low, by up to about half where that atom is much the lighter. The layer is held still too, so the stretch of a heavy atom's bond to one of its light atoms can be several times too low. The layer's copies are spectators, and whatever the equation names is added to them. Every structure has that same count, which stay whole on the slab but are arranged anew, and its energy is taken against the layer alone, as its own search arranged it, which needn't be the lowest way. What is added can squeeze the spectators into the rest of a small cell, which can cost more than on a wide face at this coverage. Only a metal atom that is added, bare or in a complex, may bond to spectators, and not if one of its ligands is their like. Any other bond to one counts as another species, and so as another step. Whether such a layer would form, or last at a process's temperature, isn't tested here. Each reactant and product is at its lowest found, in a cell of its own with the whole layer. But H2* was sought by landing the free molecule, so a lower form may lie behind a barrier. A path may pass through such a form, and the values still count from the given one.", "the_layer_alone_in_rev-vdW-DF2": {"copies_by_their_bonds": {"F to 3 Mo": 8, "F to 2 Mo": 4}}, "search": "The learned potential PET-MAD began 18 scans and 40 guesses with the bonds half made, tried tops in 32 further arrangements of the spectators, and refined the lowest. DFT tried 3 of its lowest paths, and a lower one may exist. Moves between sites, of the spectators too, are taken to be faster than the step.", "known_errors": ["Against 15 barriers of small molecules on Ru, Rh, Ir and NiAl, derived from measurements (three are those of functionals that match molecular beams, one of them RPBE), the mean absolute error was 0.41 eV (46% of the mean size) in rev-vdW-DF2, 0.50 (55%) in r²SCAN+rVV10, 0.35 (39%) in optB88-vdW and 0.16 (18%) in RPBE. On average rev-vdW-DF2 put the 7 from the gas 0.56 eV (77%) too low, the 5 splittings on the surface 0.29 eV (31%) too low and the 3 recombinations 0.28 eV (22%) too high. In rev-vdW-DF2, 29 differences between them of over 0.2 eV (0.87 on average) were 58% off, and 86% had the right sign. So rev-vdW-DF2 missed our pass mark (0.2 eV and 25%, with differences under 50% off and 85% right in sign). RPBE met it. Trends between faces are barely tested. No measured case had a halogen, a precursor or a large ligand, or was on Mo or a silicide.", "That check is of clean faces. Among spectators only two values were checked, water's binding among O on Ru and CO's barrier to burning among O on Rh (with 0.44 of a layer, against the measured 0.5), and the mean absolute error was 0.18 eV (20% of the mean size) in rev-vdW-DF2, 0.33 (37%) in r²SCAN+rVV10, 0.18 (21%) in optB88-vdW and 0.27 (30%) in RPBE. These are too few for a pass.", "A lower arrangement may exist. A fragment that is no step's reactant has seldom had such a start.", "Of 161 random states and tops on covered faces, a search twice as long from another seed found one lower by over 0.1 eV for 29 (18%), by 1.12 eV at most, and only a higher one for 25. It found one for 1 of the 2 that had none.", "In 14 random cases with no spin in the narrower cells, VASP's r²SCAN+rVV10 gave the saddles' heights over their two ends within 0.008 eV of this program's on average (1.0% of their mean size), and 0.04 eV at worst."], "outcome": "The top is a saddle that was converged on DFT's forces, with a negative curvature along its mode. DFT relaxations from its two sides gave the structures before and after it. Those could stop at 0.05 eV/Å, so either may be a shelf and no true minimum.", "top_above_the_reactants_eV": {"covered": {"rev-vdW-DF2": 1.05, "r²SCAN+rVV10": 1.04, "optB88-vdW": 1.07, "RPBE": 1.09, "range": "0.05 eV, 5% of their mean size (0.03 eV without RPBE)"}}, "top_above_the_products_eV": {"covered": {"rev-vdW-DF2": 0.72, "r²SCAN+rVV10": 0.69, "optB88-vdW": 0.71, "RPBE": 0.83, "range": "0.14 eV, 19% of their mean size (0.03 eV without RPBE)"}}, "reaction_energy_eV": {"covered": {"rev-vdW-DF2": 0.32, "r²SCAN+rVV10": 0.35, "optB88-vdW": 0.35, "RPBE": 0.26, "range": "0.09 eV, 28% of their mean size (0.03 eV without RPBE)", "signs": "agree"}, "clean": {"rev-vdW-DF2": 0.67, "r²SCAN+rVV10": 0.75, "optB88-vdW": 0.74, "RPBE": 0.51}}, "rates": {"about": "By transition-state theory, at kT/h over the highest in free energy of the top and the two sides, with no tunnelling, diffusion or count of equivalent paths. Where two fragments meet, a constant is per site, and is to be multiplied by both coverages. The adsorbate's atoms vibrate harmonically on a rigid slab, with imaginary modes and those under 50 cm⁻¹ raised to that, which understates the entropy of what is loosely bound. They leave out the layer's own vibrations and the entropy of its arrangements.", "°C": [200, 300, 400], "forward": {"rev-vdW-DF2_zero_point_change_to_the_top_eV": -0.06, "rev-vdW-DF2_prefactor_over_the_top_at_300_°C_per_s": "8.4e+12", "log10_rate_constant_per_s": {"rev-vdW-DF2": [2.4, 4.3, 5.5], "r²SCAN+rVV10": [2.5, 4.3, 5.6], "optB88-vdW": [2.2, 4.1, 5.4], "RPBE": [1.9, 3.9, 5.2], "range": [0.6, 0.4, 0.4], "range_without_RPBE": [0.3, 0.2, 0.2]}}, "backward": {"rev-vdW-DF2_zero_point_change_to_the_top_eV": -0.12, "rev-vdW-DF2_prefactor_over_the_top_at_300_°C_per_s": "1.2e+13", "log10_rate_constant_per_s": {"rev-vdW-DF2": [6.6, 7.8, 8.6], "r²SCAN+rVV10": [7.0, 8.1, 8.9], "optB88-vdW": [6.7, 7.9, 8.7], "RPBE": [5.5, 6.9, 7.9], "range": [1.5, 1.2, 1.0], "range_without_RPBE": [0.4, 0.3, 0.3]}}}, "in_rev-vdW-DF2": {"apart": {"H2*": "H to 1 Mo (×2)", "F*": "F to 3 Mo", "HF*": "F to 1 Mo", "H*": "H to 3 Mo"}, "along_the_path": {"before": {"eV_against_the_top_on_the_structures_mesh": -0.83, "parting_H1–H2_Å": 0.81, "forming_H2–F3_Å": 2.3, "bonded": "H to 1 Mo (×2); F to 2 Mo"}, "top": {"eV_against_the_top_on_the_structures_mesh": 0.0, "parting_H1–H2_Å": 1.14, "forming_H2–F3_Å": 1.1, "bonded": "H to 1 Mo; F to 1 Mo"}, "after": {"eV_against_the_top_on_the_structures_mesh": -0.47, "parting_H1–H2_Å": 2.39, "forming_H2–F3_Å": 0.98, "bonded": "H to 3 Mo; F to 1 Mo"}}, "at_the_top": {"bonds_to_the_slab_Å": {"H1–Mo(s)": [1.85], "F3–Mo(s)": [2.28]}, "own_bonds_Å": {"H2–F3": 1.1}, "bader_charge_e": -0.53, "bader_charges_e": {"H1": -0.38, "H2": 0.53, "F3": -0.68}, "work_function_eV": {"the_layer_alone": 5.59, "with_it": 5.74}, "wavenumbers_cm-1": "311i 125 183 294 747 977 1008 1225 1650", "to_the_nearest_spectators_Å": ["F3–F(l) 2.59", "F3–F(l) 2.76", "H1–F(l) 2.86"], "structure_Å": "H1 0.00 0.00 1.61; H2 -1.09 -0.15 1.92; F3 -2.15 -0.36 2.14; Mo(s) -0.27 0.37 -0.18; Mo(s) -3.04 0.34 0.16; F(l) -4.60 0.25 1.58; F(l) -2.67 2.24 1.39; F(l) 0.05 2.85 1.64"}}, "notes": ["The clean face's top is no saddle."], "doubts": ["Some of these results are doubtful; see the notes after them."], "notes_on_the_results": {"doubts": ["In rev-vdW-DF2 1 of 5 starts of H2* didn't stay as they were. The lowest of those became 2 H*, 0.74 eV below the given state, which may be short-lived.", "On PET-MAD 17 of 40 starts of H2* on the clean face broke up, so it may split as it lands. Its state is only the lowest that stayed whole.", "In rev-vdW-DF2 1 of 5 starts of HF* didn't stay as they were. The lowest of those bonded to a spectator, or changed or pushed off one, 0.10 eV above the given state."]}, "run_times": ["a search for a fragment's layers with the learned potential PET-MAD (90 atoms): 5,253 s on 16 vCPUs (AMD EPYC).", "anneals by molecular dynamics, and relaxations with a learned potential, and not DFT (76 atoms): 202 s on one shared H100.", "relaxations with a learned potential, and not DFT (76 atoms): 2 s on one shared H100.", "rev-vdW-DF2 relaxation of a slab in our DFT code, 5 runs (76 atoms): 44 to 99 s each on 16 vCPUs (AMD EPYC).", "rev-vdW-DF2 single point on a slab in our DFT code, with a search for lower electronic states, 3 runs (76 to 79 atoms): 23 to 275 s each on 16 vCPUs (AMD EPYC).", "a search for a fragment's poses with the learned potential PET-MAD (66 atoms): 113 s on 16 vCPUs (AMD EPYC).", "a search for a step's saddles with the learned potential PET-MAD, 2 runs (67 to 79 atoms): 852 to 1,299 s each on 16 vCPUs (AMD EPYC).", "a search for a fragment's poses among spectators with the learned potential PET-MAD (78 atoms): 300 s on 16 vCPUs (AMD EPYC).", "rev-vdW-DF2 search for a saddle and its ends in our DFT code, with the learned potential PET-MAD choosing the steps (79 atoms): 2,190 s on 16 vCPUs (Intel Xeon).", "r²SCAN+rVV10 single point on a slab in our DFT code, with a search for lower electronic states, 2 runs (76 to 79 atoms): 183 to 271 s each on 16 vCPUs (Intel Xeon).", "optB88-vdW single point on a slab in our DFT code, with a search for lower electronic states, 2 runs (76 to 79 atoms): 45 to 82 s each on 16 vCPUs (AMD EPYC).", "RPBE single point on a slab in our DFT code, with a search for lower electronic states, 2 runs (76 to 79 atoms): 31 to 59 s each on 16 vCPUs (AMD EPYC).", "rev-vdW-DF2 force constants of an adsorbate by finite differences in our DFT code (79 atoms): 216 s on 16 vCPUs (AMD EPYC)."]}